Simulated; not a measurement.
{"formula": "Sc9C2Bi3", "space_group": "P-3m1", "property": "electric field gradients and quadrupole couplings", "method": {"name": "r²SCAN", "program": "dft", "known_error": "In our tests on 74 crystals, none a known magnet or with a U, 83 quadrupole couplings lay typically 10% from the measured ones, but small ones can be far off, and in four salts with nearly degenerate d orbitals Fe's Mössbauer splittings were mostly 1.6 to 3 times too large."}, "notes": ["The gradients are for atoms at rest. Vzz is the tensor's principal value of largest size. A coupling is the size of eQVzz/h, for the isotope's tabulated quadrupole moment Q (Stone, IAEA, INDC(NDS)-0833, 2021, and for Bi arXiv:2503.19488). A site's number counts its element's sites in the structure's order. The gradients are calculated with harder PAW data than usual, which can change the gradients at elements other than Bi by about a tenth.", "Spin–orbit coupling is left out, which can move the gradients at and beside Bi. In our tests it moved some heavy elements' by next to nothing, and Bi's in Bi₂Se₃ by over half.", "The gradients are those of the magnetic state, whose order, uneven filling of the orbitals or slight distortion can give a site a gradient or an asymmetry that the structure's symmetry forbids. Where it makes a site's atoms differ, the largest is given. An NQR line leaves out the hyperfine field of that order, which would split it."], "caution": "Some of these results are doubtful; see the notes after them.", "values": {"sites": {"Sc1": {"Vzz_1e21_V_per_m2": -12.2, "asymmetry": 0.01, "isotope": "45Sc", "quadrupole_coupling_size_MHz": 64.9, "highest_NQR_line_MHz": 13.9}, "Sc2": {"Vzz_1e21_V_per_m2": -8.74, "asymmetry": 0.01, "isotope": "45Sc", "quadrupole_coupling_size_MHz": 46.5, "highest_NQR_line_MHz": 9.96}, "C": {"Vzz_1e21_V_per_m2": -0.03}, "Bi1": {"Vzz_1e21_V_per_m2": 4.89, "asymmetry": 0.0, "Vzz_axis": "along c", "isotope": "209Bi", "quadrupole_coupling_size_MHz": 49.9, "highest_NQR_line_MHz": 8.32}, "Bi2": {"Vzz_1e21_V_per_m2": -2.79, "asymmetry": 0.0, "Vzz_axis": "along c", "isotope": "209Bi", "quadrupole_coupling_size_MHz": 28.5, "highest_NQR_line_MHz": 4.75}}}, "structure": {"cell": {"a": 6.453, "c": 7.908}, "sites": [["Sc", "3e", 0.5, 0, 0], ["Sc", "6i", 0.1677, 0.8323, 0.3309], ["C", "2d", "1/3", "2/3", 0.1647], ["Bi", "1a", 0, 0, 0], ["Bi", "2d", "1/3", "2/3", 0.6631]], "relaxed_in": "r²SCAN", "starting_structure": "a calculated one from the Alexandria database"}, "ground_state": {"method": "r²SCAN", "program": "dft", "energy_above_hull_meV_per_atom": 40, "magnetic_order": "antiferromagnetic"}, "notes_on_the_results": {"notes": ["By Löwdin's projections, Bi1's p orbital along the axis of Vzz holds 1.33 electrons, and the two across it 1.34 each on average; Bi2's p orbital along the axis of Vzz holds 1.34 electrons, and the two across it 1.34 each on average. These counts move charge from anions to cations, so they compare only between sites with like neighbours, and to about 0.03 electron. In our tests an imbalance of under 0.2 electron followed the gradient poorly.", "At Sc1, Sc2 and C, a coarser mesh of k-points may change the gradient by up to a quarter, or by 0.04 × 10²¹ V/m² where it is small.", "At C the asymmetry comes out as 0.00. Only Vzz is given as a value, and it shows only that the gradient is near zero, since in a metal so small a one may be mostly the k-mesh's noise.", "The remaining notes are on the crystal's structure and ground state.", "DFT often gives a metal weak moments that the real one lacks, so this one's may not be real."]}, "run_times": {"this_property": ["r²SCAN single point with electric field gradients, 2 runs (28 atoms, spin-polarised, 800 eV cutoff): 89 s (144 k-points) and 1.9 min (243 k-points) on 16 vCPUs (AMD EPYC).", "r²SCAN single point (28 atoms, 243 k-points, spin-polarised): 68 s on 16 vCPUs (AMD EPYC).", "Together these used 73 vCPU-minutes."]}}